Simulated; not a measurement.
{"step": "Hf(N(CH3)2)3(NH3)(Cp)* → Hf(N(CH3)2)3(Cp)* + NH3*", "abbreviations": {"Cp": "cyclopentadienyl, C5H5"}, "face": "HfN(100)", "about": "Part of a network of reactions for the thermal atomic layer deposition of HfN on itself. The slab was cut from the crystal at rev-vdW-DF2's lattice (a = 4.529 Å), and is 6.9 Å thick, with its lowest 50% of atoms held and Hf and N outermost. In rev-vdW-DF2 it had the lowest surface energy of 6 endings with the film's own formula, of 6 low-index faces that aren't polar, each in its smallest cell. In rev-vdW-DF2's tests of this slab with Cl, CO and an adatom, a finer k-mesh than the energies' moved an energy of adsorption by up to 0.02 eV (1.1%), a wider cell (where the site was the same) by 0.01 eV (0.6%), and more held layers by 0.07 eV (3.0%), where the percentages are of those energies' mean size. Its low work function can bring the program's warning of density in the vacuum, but 7.5 Å more vacuum moved the energies of NH₃, NH₂ and Br by at most 0.001 eV (0.1% of their binding). Vibrations are taken on a rigid slab, so by the reduced mass the stretch of a bond to one of its N, other than H's, can be a quarter or more too low.", "method": "Plane-wave PAW DFT in our DFT code. rev-vdW-DF2 made the structures and vibrations, from starts that learned potentials proposed, and r²SCAN+rVV10, optB88-vdW and RPBE are single points on those structures. optB88-vdW is close kin to rev-vdW-DF2, so their agreement shows little, and RPBE has no dispersion, so it binds large fragments too weakly. A star marks what is adsorbed. Each fragment is alone in its cell on a clean face, where a film that grows is crowded and rough. Energies are electronic, with no zero-point energy unless they say so. The slab is Hf60N60, with its lowest 60 atoms held, in a cell of 1.54 nm² by 27.5 Å, with a dipole correction. Its k-mesh is 2×2 shifted for structures and 3×3 shifted for energies, which are extrapolated from a Gaussian smearing of 0.2 eV. Each energy had a search for lower electronic states. rev-vdW-DF2's also tested for a magnet, and the other methods have spin only where it found one. Wavenumbers are with the slab held still, so by the reduced mass the stretch of a bond to one of its atoms is too low, by up to about half where that atom is much the lighter. Reactants and products are each at their lowest found, and apart, from runs that aren't among those timed here. For a metal complex that any cycle doses, a whole silane, H2, O2, O3 and N2O, that is only among the forms in which it lands from the gas. Atoms count as bonded within 1.22 times the sum of their covalent radii plus 0.1 Å, and hollows of different stacking aren't told apart.", "search": "The learned potential PET-MAD began 18 scans and 40 guesses with the bonds half made, and refined the lowest, which it also tried at 24 other places. Another learned potential climbed from 32 copies of the lowest tops. DFT tried 3 of the lowest paths, and a lower one may exist. Moves between sites and conformers are taken to be faster than the step. One calculator jumped between all these structures, which is the likely cause of any warning on its trajectory's energy.", "known_errors": ["Against 15 barriers of small molecules on Ru, Rh, Ir and NiAl, derived from measurements (three are those of functionals that match molecular beams, one of them RPBE), the mean absolute error was 0.41 eV (46% of the mean size) in rev-vdW-DF2, 0.50 (55%) in r²SCAN+rVV10, 0.35 (39%) in optB88-vdW and 0.16 (18%) in RPBE. On average rev-vdW-DF2 put the 7 from the gas 0.56 eV (77%) too low, the 5 splittings on the surface 0.29 eV (31%) too low and the 3 recombinations 0.28 eV (22%) too high. In rev-vdW-DF2, 29 differences between them of over 0.2 eV (0.87 on average) were 58% off, and 86% had the right sign. So rev-vdW-DF2 missed our pass mark (0.2 eV and 25%, with differences under 50% off and 85% right in sign). RPBE met it. Trends between faces are barely tested. No measured case had a halogen, a precursor or a large ligand, or was on Mo or a silicide.", "In all 26 whole reactions that were checked against tabulated enthalpies (of metal halides, carbonyls and RuO₄), all four methods put the way from the gaseous precursor to the film too far uphill, by a mean 1.6 to 1.9 eV a molecule (47% to 57% of the mean size). Their spread doesn't show this error, and how it's shared among the steps is unknown.", "A random 162 steps were searched again on PET-MAD alone, about three times as hard and from another seed. In rev-vdW-DF2 its top was over 0.1 eV lower (about 14% of a typical barrier) in 24, and that much higher in 11. Only 10 of the lower ones were converged saddles that lead to the products, and those were at most 0.5 eV lower.", "As a test of the program alone, VASP made r²SCAN+rVV10 single points on the same structures for 1099 steps of smaller fragments without spin. Its barriers differed from our DFT code's by a mean 0.004 eV (0.6% of their mean size), and by at most 0.03."], "outcome": "The top is a saddle that was converged on DFT's forces, with a negative curvature along its mode. DFT relaxations from its two sides gave the structures before and after it. Those could stop at 0.05 eV/Å, so either may be a shelf and no true minimum.", "top_above_the_reactants_eV": {"rev-vdW-DF2": 0.19, "r²SCAN+rVV10": 0.18, "optB88-vdW": 0.18, "RPBE": 0.27, "range": "0.09 eV, 44% of their mean size (0.01 eV without RPBE)"}, "reaction_energy_eV": {"rev-vdW-DF2": -0.51, "r²SCAN+rVV10": -0.55, "optB88-vdW": -0.5, "RPBE": -0.38, "range": "0.17 eV, 35% of their mean size (0.05 eV without RPBE)", "signs": "agree"}, "rates": {"about": "By transition-state theory, at kT/h over the highest in free energy of the top and the two sides, with no tunnelling, diffusion or count of equivalent paths. Where two fragments meet, a constant is per site, and is to be multiplied by both coverages. The adsorbate's atoms vibrate harmonically on a rigid slab, with imaginary modes and those under 50 cm⁻¹ raised to that, which understates the entropy of what is loosely bound.", "°C": [200, 300, 400], "forward": {"rev-vdW-DF2_zero_point_change_to_the_top_eV": -0.05, "rev-vdW-DF2_prefactor_over_the_top_at_300_°C_per_s": "4.5e+12", "log10_rate_constant_per_s": {"rev-vdW-DF2": [11.2, 11.5, 11.7], "r²SCAN+rVV10": [11.3, 11.6, 11.7], "optB88-vdW": [11.2, 11.5, 11.7], "RPBE": [10.3, 10.8, 11.1], "range": [1.0, 0.8, 0.6], "range_without_RPBE": [0.1, 0.1, 0.0]}}, "backward": {"rev-vdW-DF2_zero_point_change_to_the_top_eV": -0.05, "rev-vdW-DF2_prefactor_over_the_top_at_300_°C_per_s": "1.2e+12", "log10_rate_constant_per_s": {"rev-vdW-DF2": [5.1, 6.3, 7.2], "r²SCAN+rVV10": [4.8, 6.1, 7.0], "optB88-vdW": [5.2, 6.5, 7.3], "RPBE": [5.6, 6.7, 7.6], "range": [0.8, 0.6, 0.6], "range_without_RPBE": [0.4, 0.4, 0.3]}}}, "in_rev-vdW-DF2": {"apart": {"Hf(N(CH3)2)3(NH3)(Cp)*": "Hf to 4 Hf and 1 N; N to 1 Hf (×3)", "Hf(N(CH3)2)3(Cp)*": "Hf to 4 Hf and 1 N; N to 1 Hf (×3)", "NH3*": "N to 1 Hf"}, "along_the_path": {"before": {"eV_against_the_top_on_the_structures_mesh": -0.19, "parting_Hf1–N39_Å": 2.35, "bonded": "Hf to 4 Hf and 1 N; N to 1 Hf (×3)"}, "top": {"eV_against_the_top_on_the_structures_mesh": 0.0, "parting_Hf1–N39_Å": 2.71, "bonded": "Hf to 4 Hf and 1 N; N to 1 Hf (×4)"}, "after": {"eV_against_the_top_on_the_structures_mesh": -0.13, "parting_Hf1–N39_Å": 3.41, "bonded": "Hf to 4 Hf and 1 N; N to 1 Hf (×4)"}}, "at_the_top": {"bonds_to_the_slab_Å": {"Hf1–N(s)": [2.19], "Hf1–Hf(s)": [3.1, 3.2, 3.27, 3.41], "N6–Hf(s)": [2.34], "N15–Hf(s)": [2.31], "N24–Hf(s)": [2.26], "N39–Hf(s)": [2.55]}, "own_bonds_Å": {"Hf1–N6": 2.25, "C2–N6": 1.48, "N6–C7": 1.47, "Hf1–N15": 2.33, "C11–N15": 1.48, "N15–C16": 1.47, "Hf1–N24": 2.54, "C20–N24": 1.47, "N24–C25": 1.48, "Hf1–C29": 2.54, "C29–C31": 1.43, "C31–C33": 1.41, "C33–C35": 1.41, "C29–C37": 1.44, "C35–C37": 1.4, "Hf1–N39": 2.71}, "bader_charge_e": -0.83, "bader_charges_e": {"Hf1": 2.0, "C2": 0.29, "N6": -1.21, "C7": 0.3, "C11": 0.29, "N15": -1.21, "C16": 0.29, "C20": 0.33, "N24": -1.19, "C25": 0.29, "C29": -0.27, "C31": -0.14, "C33": -0.07, "C35": -0.07, "C37": -0.13, "N39": -1.18}, "work_function_eV": {"clean": 2.87, "with_it": 3.19}, "d_band_centre_of_the_bonded_atoms_when_clean_eV": 1.44, "largest_move_of_a_slab_atom_Å": 0.17, "wavenumbers_cm-1": "60i 55 63 74 83 89 93 102 111 114 131 138 142 151 169 175 187 199 211 218 221 229 234 247 249 257 266 272 282 290 329 353 369 389 426 436 459 506 517 549 553 566 599 605 689 701 723 795 820 838 858 888 888 898 992 993 998 1001 1005 1052 1053 1054 1058 1062 1071 1074 1076 1108 1110 1112 1123 1175 1177 1183 1240 1275 1338 1350 1353 1358 1361 1383 1391 1395 1408 1412 1418 1421 1428 1434 1437 1440 1443 1446 1451 1455 1471 1491 1549 1566 2709 2772 2793 2820 2850 2857 2864 2888 2897 2903 2912 2921 2934 2941 2979 3052 3092 3093 3097 3109 3111 3119 3129 3192 3266 3349", "structure_Å": "Hf1 0.00 0.00 2.30; C2 -2.13 2.64 2.71; H3 -1.90 2.84 3.78; H4 -1.53 3.33 2.10; H5 -3.20 2.88 2.56; N6 -1.89 1.23 2.34; C7 -2.96 0.51 3.05; H8 -2.94 0.73 4.14; H9 -3.96 0.82 2.67; H10 -2.87 -0.56 2.92; C11 1.08 3.06 2.89; H12 0.12 3.38 2.50; H13 1.02 3.02 3.99; H14 1.82 3.85 2.63; N15 1.51 1.77 2.31; C16 2.89 1.61 2.80; H17 3.41 0.80 2.30; H18 2.91 1.46 3.90; H19 3.47 2.54 2.60; C20 -0.17 -3.38 2.81; H21 -0.53 -4.38 2.47; H22 0.86 -3.30 2.48; H23 -0.20 -3.41 3.92; N24 -1.03 -2.32 2.27; C25 -2.36 -2.68 2.78; H26 -2.55 -3.76 2.61; H27 -3.17 -2.12 2.26; H28 -2.47 -2.50 3.87; C29 -0.17 -0.62 4.76; H30 -1.14 -1.10 4.63; C31 0.00 0.77 5.08; H32 -0.75 1.55 4.95; C33 1.26 0.93 5.69; H34 1.68 1.87 6.04; C35 1.86 -0.35 5.80; H36 2.84 -0.55 6.24; C37 1.00 -1.30 5.25; H38 1.14 -2.38 5.29; N39 2.31 -1.41 2.50; H40 1.93 -1.33 3.48; H41 3.23 -0.95 2.55; H42 2.52 -2.41 2.40; Hf(s) -1.03 -2.11 0.02; Hf(s) 2.10 -1.32 -0.04; Hf(s) -1.82 1.02 0.01; Hf(s) 1.32 1.80 0.01; N(s) 0.14 -0.15 0.12"}}, "notes": ["Whatever has over nine atoms other than H is in a wider cell than the rest. Each energy is taken against its own cell's clean slab."], "run_times": ["a search for a fragment's poses with the learned potential PET-MAD (162 atoms): 2,014 s on 16 vCPUs (AMD EPYC).", "a search for a step's saddles with the learned potential PET-MAD (162 atoms): 2,704 s on 16 vCPUs (AMD EPYC).", "rev-vdW-DF2 search for a saddle and its ends in our DFT code, with the learned potential PET-MAD choosing the steps, 2 runs (162 atoms): 3,371 to 14,418 s each on 16 vCPUs (Intel Xeon).", "rev-vdW-DF2 relaxation of a slab in our DFT code (120 atoms): 125 s on 16 vCPUs (AMD EPYC).", "a run of our DFT code that needed more memory, 8 runs (120 to 162 atoms): 345 to 1,820 s each on 16 vCPUs (AMD EPYC, Intel Xeon).", "rev-vdW-DF2 single point on a slab in our DFT code, with a search for lower electronic states, 2 runs (120 to 162 atoms): 1,024 to 1,102 s each on 32 vCPUs (Intel Xeon).", "r²SCAN+rVV10 single point on a slab in our DFT code, with a search for lower electronic states, 2 runs (120 to 162 atoms): 698 to 994 s each on 16 vCPUs (AMD EPYC, Intel Xeon).", "optB88-vdW single point on a slab in our DFT code, with a search for lower electronic states, 2 runs (120 to 162 atoms): 288 to 323 s each on 16 vCPUs (AMD EPYC, Intel Xeon).", "RPBE single point on a slab in our DFT code, with a search for lower electronic states, 2 runs (120 to 162 atoms): 226 to 316 s each on 16 vCPUs (AMD EPYC, Intel Xeon).", "rev-vdW-DF2 single point on a slab in our DFT code, with a search for lower electronic states (120 atoms): 122 s on 16 vCPUs (AMD EPYC).", "searches for saddles and their ends with a learned potential, and not DFT (162 atoms): 30 s on one shared H100.", "rev-vdW-DF2 force constants of an adsorbate by finite differences in our DFT code, 7 runs (162 atoms): 1,631 to 2,868 s each on 32 vCPUs (AMD EPYC, Intel Xeon)."]}